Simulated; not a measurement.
{"formula": "Fe5RhPd4", "space_group": "P4/mmm", "property": "magnetic ground state among collinear orders", "method": {"name": "r²SCAN", "program": "dft", "known_error": "On metals of V to Ni other than oxides and halides in our tests, it told rightly whether a magnet has a net moment or is an antiferromagnet in 82 of 96, made strong magnets' net moments 14% too large on average, and gave moments to 13 of 22 that have no magnetic order. Its competing phases and elements may have used any of our builds. Put on one zero, their energies agreed within 0.13 meV per atom in nine of ten, but about one magnetic run in fifty ended in another state."}, "notes": ["The moments are spins alone, and a site's is that within a sphere whose radius is about 0.4 of its atom's shortest bond.", "A label such as Fe1 counts that element's sites, in the structure's order.", "Moments that are too large can reverse the polarisation's sign, as they do in iron.", "r²SCAN puts the magnetic metals Cr, Fe and Co too low in energy beside many of their compounds, so one that has been made can seem unstable, most of all where that element is among its competing phases.", "In our tests r²SCAN made most magnetic metals' net moments too large, a few by over half. A weak moment can be several times too large, and even a large one may not be real."], "caution": "Some of these results are doubtful; see the notes after them.", "structure": {"cell": {"a": 2.743, "c": 18.192}, "sites": [["Fe", "1a", 0, 0, 0], ["Fe", "2g", 0, 0, 0.2027], ["Fe", "2g", 0, 0, 0.4054], ["Rh", "1d", 0.5, 0.5, 0.5], ["Pd", "2h", 0.5, 0.5, 0.1013], ["Pd", "2h", 0.5, 0.5, 0.3046]], "relaxed_in": "r²SCAN", "starting_structure": "a calculated one from the Alexandria database"}, "values": {"magnetic_order": "ferromagnetic", "kind_of_order_is_decided_in_this_method": true, "net_moment_μB_per_formula_unit": 18.23, "magnetisation_T": 1.55, "site_moments_μB": {"Fe1": 3.29, "Fe2": 3.3, "Fe3": 3.32, "Rh": 0.84, "Pd1": 0.38, "Pd2": 0.38}, "spin_polarisation_at_fermi_level_percent": -64, "list_of_orders": [{"order": "parallel spins", "energy_meV_per_magnetic_atom": 0}, {"order": "spins opposed in none of the Fe1–Fe1 pairs at 2.75 Å, none of the Fe3–Fe3 pairs at 3.43 Å, none of the Fe1–Fe2 pairs at 3.68 Å and all of the Fe2–Fe3 pairs at 3.68 Å", "energy_meV_per_magnetic_atom": 23}, {"order": "spins opposed in none of the Fe1–Fe1 pairs at 2.75 Å, all of the Fe3–Fe3 pairs at 3.43 Å, none of the Fe1–Fe2 pairs at 3.68 Å and none of the Fe2–Fe3 pairs at 3.68 Å", "energy_meV_per_magnetic_atom": 24}, {"order": "spins opposed in all of the Fe1–Fe1 pairs at 2.75 Å, all of the Fe3–Fe3 pairs at 3.43 Å, all of the Fe1–Fe2 pairs at 3.68 Å and all of the Fe2–Fe3 pairs at 3.68 Å", "energy_meV_per_magnetic_atom": 85}]}, "ground_state": {"method": "r²SCAN", "program": "dft", "energy_above_hull_meV_per_atom": 46}, "notes_on_the_results": {"notes": ["By their coarse meshes of k-points, the list's energies can be several meV off.", "The polarisation is averaged over about 0.1 eV, and is negative since it favours the minority spin.", "This is the lowest state found from 28 collinear starts. The list's distances and energies, per Fe, are from rougher runs with fewer k-points, on the structure relaxed from parallel spins. With the two compared states relaxed and with the full k-points, the best other state of short period lies 24 meV per Fe higher. An order that turns over less often, as with two layers up and two down, or unevenly, as with one spin in four, lies closer to parallel spins, at +21 meV per Fe with the full k-points, but isn't counted as the best other state. The list leaves out further states, from +33 up.", "The ground state leaves out spin–orbit coupling, which is strong on Rh, and can change or remove the moments, and with them the order and any gap."]}}